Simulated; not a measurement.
{"formula": "Ba3Er2O5Cl2", "space_group": "I4/mmm", "property": "phonon spectrum", "method": {"name": "harmonic phonons by finite displacements in r²SCAN", "program": "Our DFT code for the forces and phonopy 4.13 for the interpolation, with our own scripts for the force constants and sums", "known_error": "In our tests of r²SCAN, 11 of 136 crystals with a measured structure had an imaginary mode, and in 7 crystals whose lowest mode was at 20i to 73i cm⁻¹, VASP's lay within 9 cm⁻¹ of it."}, "notes": ["The force constants are from frozen waves at 4 distinct wavevectors, on a superlattice that is at least 8 Å across.", "The LO–TO splitting is from Born charges and ε∞ found by perturbation theory in our DFT code with r²SCAN.", "The optical frequencies at Γ are without the shift of the longitudinal modes.", "The zone's boundary is listed only where a wave doubles the cell.", "The dispersion's lines are in the reciprocal axes of the conventional cell, and run from Γ up to the wave that doubles the primitive cell. A point with * is interpolated, which is least sure for the lowest branches, and can make a real mode imaginary. At ζ = 0 the longitudinal modes have their shift for that direction. On a superlattice under 10 Å across, a low mode with * can be off by half or more, as one was in our test of HfVGe.", "A negative frequency is an imaginary one.", "Wavevectors q are in the reciprocal axes of the conventional cell.", "Our tests of these vibrations against measurement had no crystal with a partly filled 4f shell in the core.", "The remaining notes are on the crystal's structure and ground state.", "Er is calculated as trivalent, with its 4f electrons held in the core, so their moment and levels are left out. Its PAW file is pslibrary's, regenerated with an added f projector that was set by agreement with VASP.", "The gap in r²SCAN is usually too narrow, but the 4f levels that are left out, above all Pr's and Tb's, can really lie inside a wide gap, and make the real one narrower still."], "caution": "Some of these results are doubtful; see the notes after them.", "structure": {"cell": {"a": 4.386, "c": 24.819}, "sites": [["Ba", "2a", 0, 0, 0], ["Ba", "4e", 0, 0, 0.1612], ["Er", "4e", 0, 0, 0.4154], ["O", "2b", 0, 0, 0.5], ["O", "8g", 0, 0.5, 0.0956], ["Cl", "4e", 0, 0, 0.2954]], "relaxed_in": "r²SCAN", "starting_structure": "a calculated one from the Open Quantum Materials Database"}, "values": {"has_imaginary_modes": true, "most_imaginary_frequency_cm-1": -73, "most_imaginary_at": "q = (1/2, 1/2, 0)", "highest_frequency_cm-1": 737, "optical_frequencies_at_gamma_cm-1": [-24, -24, 47, 47, 77, 97, 103, 103, 116, 116, 118, 136, 136, 148, 148, 165, 167, 170, 170, 185, 187, 198, 223, 223, 224, 224, 310, 388, 467, 467, 468, 468, 703], "highest_longitudinal_frequency_at_gamma_cm-1": 737, "frequencies_at_zone_boundary_cm-1": {"q = (1/2, 1/2, 0)": [-73, -71, 37, 37, 39, 89, 90, 91, 96, 99, 99, 100, 103, 112, 130, 138, 148, 154, 163, 164, 183, 196, 196, 205, 205, 219, 220, 284, 284, 382, 393, 511, 513, 584, 665, 717], "q = (0, 0, 1)": [-23, -23, 22, 22, 39, 39, 40, 76, 105, 106, 106, 113, 113, 125, 136, 136, 148, 148, 167, 170, 170, 185, 186, 198, 204, 223, 223, 224, 224, 376, 388, 467, 467, 468, 468, 737], "q = (1/2, 0, 1/2)": [-19, 16, 39, 57, 73, 86, 93, 94, 94, 106, 113, 122, 129, 130, 136, 136, 141, 153, 170, 172, 177, 182, 183, 230, 246, 256, 258, 258, 306, 319, 353, 458, 459, 564, 622, 705]}, "dispersion_cm-1": {"(ζ, 0, 0)": {"ζ = 0": [-24, 0, 0, 0, 47, 47, 51, 77, 97, 103, 107, 116, 116, 118, 136, 148, 148, 148, 165, 167, 170, 170, 185, 187, 198, 223, 224, 224, 310, 328, 388, 467, 467, 468, 556, 703], "ζ = 1/2*": [-19, 16, 39, 57, 73, 86, 93, 94, 95, 106, 113, 124, 124, 131, 136, 136, 143, 154, 168, 173, 176, 182, 183, 230, 246, 256, 258, 258, 306, 319, 353, 458, 459, 564, 622, 705], "ζ = 1": [-23, -23, 22, 22, 39, 39, 40, 76, 105, 106, 106, 113, 113, 125, 136, 136, 148, 148, 167, 170, 170, 185, 186, 198, 204, 223, 223, 224, 224, 376, 388, 467, 467, 468, 468, 737]}, "(ζ, ζ, 0)": {"ζ = 0": [-24, 0, 0, 0, 47, 47, 51, 77, 97, 103, 107, 116, 116, 118, 136, 148, 148, 148, 165, 167, 170, 170, 185, 187, 198, 223, 224, 224, 310, 328, 388, 467, 467, 468, 556, 703], "ζ = 1/4*": [-13, 37, 48, 63, 65, 66, 78, 82, 96, 107, 119, 120, 131, 138, 139, 141, 151, 155, 156, 162, 167, 178, 189, 195, 201, 210, 257, 264, 321, 341, 368, 487, 487, 544, 610, 702], "ζ = 1/2": [-73, -71, 37, 37, 39, 89, 90, 91, 96, 99, 99, 100, 103, 112, 130, 138, 148, 154, 163, 164, 183, 196, 196, 205, 205, 219, 220, 284, 284, 382, 393, 511, 513, 584, 665, 717]}, "(0, 0, ζ)": {"ζ = 0": [-24, -24, 0, 0, 0, 47, 47, 97, 103, 103, 104, 116, 116, 118, 136, 136, 148, 148, 167, 170, 170, 185, 187, 198, 203, 223, 223, 224, 224, 376, 388, 467, 467, 468, 468, 737], "ζ = 1/2*": [-23, -23, 13, 13, 26, 44, 44, 87, 104, 104, 105, 115, 115, 122, 136, 136, 148, 148, 167, 170, 170, 185, 187, 198, 204, 223, 223, 224, 224, 376, 388, 467, 467, 468, 468, 737], "ζ = 1": [-23, -23, 22, 22, 39, 39, 40, 76, 105, 106, 106, 113, 113, 125, 136, 136, 148, 148, 167, 170, 170, 185, 186, 198, 204, 223, 223, 224, 224, 376, 388, 467, 467, 468, 468, 737]}}, "density_of_states": {"bin_width_cm-1": 40, "percent_of_modes": [6, 9, 17, 18, 14, 7, 5, 3, 3, 3, 0, 3, 3, 1, 2, 1, 0, 3, 0], "percent_imaginary": 2.2}, "mean_frequency_cm-1": null, "zero_point_energy_meV_per_atom": null, "vibrational_entropy_J_per_K_mol_atoms": null, "isochoric_heat_capacity_J_per_K_mol_atoms": null}, "ground_state": {"method": "r²SCAN", "program": "our DFT code", "energy_above_hull_meV_per_atom": 0, "magnetic_order_without_4f_moments": "none"}, "notes_on_the_results": {"notes": ["There are imaginary modes at 4 of the 4 wavevectors that were calculated. The lowest calculated mode is 73i cm⁻¹ at q = (1/2, 1/2, 0). It has 77% of its kinetic energy on O and 17% on Ba. O moves furthest. So the crystal would distort at 0 K, unless zero-point motion prevents it. Heat can make such a structure stable, which harmonic phonons can't show.", "The sums over the modes don't count as values, since they need every mode to be real. With every imaginary mode, which is 2.2% of all, taken as a real one of the same size, the sums over the zone give a mean frequency of 210 cm⁻¹, a zero-point energy of 39.1 meV per atom, and at 298 K an entropy of 33.8 and a heat capacity of 22.2 J/(K·mol of atoms). The lowest gap in the spectrum runs from 393 to 458 cm⁻¹."]}, "run_times": {"this_property": ["Our DFT code, r²SCAN single point, 13 runs (12 atoms, 72 k-points): 19 to 45 s each on 4 vCPUs (AMD EPYC), summing to 8.5 min.", "Our DFT code, r²SCAN single point, 25 runs (24 atoms, 36 k-points): 17 to 29 s each on 16 vCPUs, summing to 8.8 min.", "Our DFT code, r²SCAN DFPT permittivity and Born charges with their ground state (12 atoms, 49 k-points, 128-point k-mesh for the field's response in a reduced basis, 576-point k-mesh for the sum of the electric susceptibility): 91 s on 16 vCPUs (AMD EPYC).", "phonopy, phonon spectrum and thermal properties from given force constants (12 atoms): 7 s on 4 vCPUs (Intel Xeon).", "phonopy, phonon density of states from given force constants (12 atoms): 4 s on 4 vCPUs (Intel Xeon).", "phonopy, phonon dispersion from given force constants (12 atoms): 1 s on 4 vCPUs (Intel Xeon).", "Together these used 3.3 vCPU-hours."]}}